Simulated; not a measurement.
{"formula": "CuInS2", "space_group": "P3m1", "property": "relaxed structure and formation energy", "method": {"name": "r²SCAN", "program": "dft", "known_error": "On compounds other than oxides and halides in our tests, it missed measured formation enthalpies by 0.06 eV per atom and volumes by 1.6% on average. Its competing phases and elements may have used any of our builds. Put on one zero, their energies agreed within 0.13 meV per atom in nine of ten, but about one magnetic run in fifty ended in another state."}, "notes": ["A learned potential took the relaxation's first steps, and DFT finished it. No distortion of lower symmetry was looked for, except any that an order of spins or orbitals brings, so the crystal may be unstable against one.", "The hull is built from a list of measured and predicted phases of these elements, in the same method. Most of those were relaxed by a learned potential and then loosely by DFT, which in a few left the potential's cell as it was.", "In our tests the cohesive energies of 22 transition metals missed by 0.4 eV per atom on average, and a compound carries its elements' errors in proportion.", "A label such as S1 counts that element's sites, in the structure's order.", "The formation energy is relative to fcc Cu, tetragonal In and orthorhombic S₈.", "The relaxed crystal is itself among the listed phases, one from the Materials Project.", "r²SCAN puts Cu's and Ag's filled d levels too high, so such a compound's gap is typically 0.6 to 1.1 eV too narrow, and can close."], "caution": "Some of these results are doubtful; see the notes after them.", "structure": {"cell": {"a": 3.905, "c": 6.449}, "sites": [["Cu", "1a", 0, 0, 0], ["In", "1b", "1/3", "2/3", 0.4507], ["S", "1a", 0, 0, 0.6334], ["S", "1b", "1/3", "2/3", 0.0779]], "relaxed_in": "r²SCAN", "before_relaxation": {"source": "a calculated one from the Materials Project", "space_group": "P3m1", "cell": {"a": 3.924, "c": 6.51}, "sites": [["Cu", "1a", 0, 0, 0], ["In", "1b", "1/3", "2/3", 0.4524], ["S", "1a", 0, 0, 0.6367], ["S", "1b", "1/3", "2/3", 0.0804]]}}, "values": {"formation_energy_eV_per_atom": -0.557, "energy_above_hull_meV_per_atom": 84, "cohesive_energy_eV_per_atom": 3.61, "band_gap_eV": 0.0, "states_at_fermi_level_per_eV_per_atom": 0.1, "unenhanced_sommerfeld_coefficient_mJ_per_K2_per_mol_of_atoms": 0.24, "density_g_per_cm3": 4.73, "volume_Å3_per_atom": 21.29, "magnetic_order": "none", "dimensions_of_bonding": 3, "is_polar": true, "nearest_neighbours_Å": {"Cu–S": 2.31, "In–S": 2.4}, "neighbours": {"Cu": "4 S (3 at 2.31 and 1 at 2.36 Å) [CuS₄ tetrahedron, angles 103 to 115°]", "In": "4 S (1 at 2.40 and 3 at 2.54 Å) [InS₄ tetrahedron, angles 100 to 118°]", "S1": "1 Cu at 2.36 Å and 3 In at 2.54 Å", "S2": "3 Cu at 2.31 Å and 1 In at 2.40 Å"}, "shortest_distances_of_other_pairs_Å": {"Cu–In": 3.68, "Cu–Cu": 3.9, "In–In": 3.9}, "lowest_mixture_of_other_formulas": [{"formula": "CuIn5S8", "space_group": "F-43m", "share_of_atoms": 0.5, "formation_energy_eV_per_atom": -0.738, "structure_is_from": "the Materials Project"}, {"formula": "Cu2InS3", "space_group": "Fdd2", "share_of_atoms": 0.429, "formation_energy_eV_per_atom": -0.535, "structure_is_from": "Alexandria"}, {"formula": "Cu", "share_of_atoms": 0.071}], "energy_above_that_mixture_meV_per_atom": 41}, "measured": ["Measured on CuInS2 (phase not stated): band gap 1.45 eV (photocathode material).", "Measured on CuInS2 (I-42d): band gap 1.5 eV (optical absorption and thermoreflectance).", "Measured on CuInS2 (chalcopyrite, I-42d): band gap 1.53 eV (300 K).", "Measured on CuInS2 (tetragonal, I-42d): density 4.73 g/cm³.", "Measured on CuInS2 (chalcopyrite, I-42d): density 4.75 g/cm³.", "Measured on CuInS2 (I-42d): formation enthalpy -221.7 kJ/mol.", "Measured on InCuS2 (I-42d): formation enthalpy -222 kJ/mol (give or take 0.034, from 902 to 1,110 K, by Knudsen-cell mass spectrometry).", "Measured on InCuS2 (I-42d): volume 21.04 Å³/atom (diffraction).", "Measured on InCuS2 (I-42d): volume 21.20 Å³/atom (diffraction)."], "notes_on_the_results": {"notes": ["The states at the Fermi level are averaged over about 0.1 eV. Its bands overlap so little that this average may be what gives it most of them, so they and the Sommerfeld coefficient are only rough.", "Through its 4 S, Cu shares corners with 6 Cu (Cu–S–Cu 115°) and 6 In. Through its 4 S, In shares corners with 6 Cu and 6 In (In–S–In 100°).", "The crystal lies 84 meV per atom above another structure of this formula, a measured one (COD 9009929) in space group I-42d. That structure has a formation energy of −0.640 eV per atom and 21.2 Å³ per atom, and is listed with 8 atoms in its primitive cell. On its own mesh of k-points, that structure's gap is 0.4 eV in r²SCAN (a full calculation, which looks between those k-points, may find it up to 1 eV narrower, or closed).", "No lower state came from starting with parallel spins.", "It has no gap, as the valence and conduction bands overlap, by at least 0.08 eV."]}, "run_times": {"relaxation_and_ground_state": ["The learned potential PET-MAD, first guess at the structure, which DFT may not use (4 atoms): 18 s on 4 vCPUs (AMD EPYC).", "r²SCAN single point, 4 runs (4 atoms): from 6 s (144 k-points, spin-polarised) to 9 s (450 k-points, spin-polarised, light settings) on 4 vCPUs (AMD EPYC), summing to 29 s.", "r²SCAN relaxation (4 atoms, 450 k-points, 6 steps): 12 s on 4 vCPUs (AMD EPYC).", "r²SCAN relaxation (4 atoms, 3,087 k-points, 5 steps): 18 s on 16 vCPUs (AMD EPYC).", "r²SCAN single point with band energies, 3 runs (4 atoms, 600 k-points): from 7 s (bands at 15 k-points) to 11 s (bands at 320 k-points) on 4 vCPUs (AMD EPYC), summing to 26 s.", "r²SCAN single point with band energies (4 atoms, 600 k-points, bands at 1,006 k-points): 11 s on 16 vCPUs (AMD EPYC).", "Together these used 13 vCPU-minutes."]}}